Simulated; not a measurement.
{"formula": "AgRhF4", "space_group": "Cmmm", "property": "spin–orbit splittings at the band edges", "method": {"name": "r²SCAN with spin–orbit coupling", "program": "dft", "known_error": "In our tests on 11 semiconductors with no atom heavier than tellurium, r²SCAN's split-off energies were typically 5% under the measured ones (in Carrier and Wei, arXiv:cond-mat/0403409), while its gaps are usually too narrow, and its spin splittings have had only one test against measurement (Sakano et al., arXiv:1205.3005)."}, "notes": ["The bands, and so the gap, were made self-consistent with spin–orbit coupling, with no atom moved.", "The crystal has an inversion, which with time reversal keeps every level twofold, so no band's spins are split.", "Coordinates of k are in the reciprocal axes of the conventional cell.", "The remaining notes are on the crystal's structure and ground state.", "r²SCAN puts Cu's and Ag's filled d levels too high, so such a compound's gap is typically 1 to 2 eV too narrow, and can close."], "structure": {"cell": {"a": 7.465, "b": 7.607, "c": 3.11}, "sites": [["Ag", "2a", 0, 0, 0], ["Rh", "2c", 0.5, 0, 0.5], ["F", "4h", 0.2357, 0, 0.5], ["F", "4i", 0, 0.3319, 0]], "relaxed_in": "r²SCAN", "starting_structure": "a calculated one, made by putting other elements into a structure from the Materials Project or the Crystallography Open Database and relaxing it with the learned potential PET-OMat"}, "values": {"r²SCAN_gap_without_the_coupling_eV": 1.15, "r²SCAN_gap_with_the_coupling_eV": 1.16, "valence_top_at": "Γ", "conduction_bottom_at": "zone-boundary point k = (0, 1, 0.5)", "valence_spin_splitting_meV": 0, "valence_spin_splitting_coefficient_α_eV_Å": 0, "conduction_spin_splitting_meV": 0, "conduction_spin_splitting_coefficient_α_eV_Å": 0}, "ground_state": {"method": "r²SCAN", "program": "dft", "energy_above_hull_meV_per_atom": 54, "magnetic_order": "none"}, "notes_on_the_results": {"notes": ["Without the coupling, neither edge is a threefold level that lies clear of the other bands, so no split-off energy is given.", "The remaining notes are on the crystal's structure and ground state.", "Another structure of this formula, one built by analogy with a form of LiCoF₄, in space group P2_1/c, lies 49 meV per atom below the crystal."]}, "run_times": {"this_property": ["r²SCAN+SOC single point with band energies (6 atoms, 90 k-points, with a search for the band edges over many further k-points): 5 s on 16 vCPUs (Intel Xeon)."]}}